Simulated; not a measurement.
{"formula": "La3RuAg2", "space_group": "Immm", "property": "plasma frequency and Fermi velocity", "method": {"name": "r²SCAN", "program": "The DFT code and BoltzTraP2 26.3.1", "known_error": "In our tests on 28 metals, its plasma frequencies missed the measured ones by 13% in the median and were mostly too high, most of all in the magnets Fe and FeSn, at 1.7 and 2.6 times the measured."}, "notes": ["BoltzTraP2 interpolated the bands from 560 irreducible k-points. The sums over the Fermi surface are at 300 K, without spin–orbit coupling. The plasma frequency is Drude's, unscreened. All electrons are taken to have one mean free path λ, which isn't calculated. Correlations that make electrons heavier are left out."], "values": {"plasma_frequency_eV": 3.42, "rms_fermi_velocity_1e5_m_per_s": 4.3, "resistivity_times_mean_free_path_1e-16_ohm_m2": 19.4, "lowest_plasma_frequency_eV": 3.28, "highest_plasma_frequency_eV": 3.59, "resistivity_times_mean_free_path_along_best_axis_1e-16_ohm_m2": 17.5, "resistivity_times_mean_free_path_along_worst_axis_1e-16_ohm_m2": 21.4}, "structure": {"cell": {"a": 4.097, "b": 6.081, "c": 13.966}, "sites": [["La", "2a", 0, 0, 0], ["La", "4i", 0, 0, 0.3649], ["Ru", "2d", 0.5, 0, 0.5], ["Ag", "4j", 0.5, 0, 0.1832]], "relaxed_in": "r²SCAN", "starting_structure": "a calculated one from the Alexandria database"}, "ground_state": {"method": "r²SCAN", "program": "dft", "energy_above_hull_meV_per_atom": 116, "magnetic_order": "none"}, "notes_on_the_results": {"notes": ["The plasma frequency is 3.59 eV along b, 3.38 along a and 3.28 along c, with a root mean square of 3.42. On their own k-mesh, these sums have 0.70 states per eV and atom at the Fermi level.", "The resistivity times λ is 17.5 × 10⁻¹⁶ Ω m² along b, 19.9 along a and 21.4 along c, with a harmonic mean of 19.4."]}, "run_times": {"this_property": ["r²SCAN single point with band energies (6 atoms, 320 k-points, bands at 93 k-points): 27 s on 4 vCPUs (Intel Xeon).", "r²SCAN single point with band energies, 4 runs (6 atoms, 320 k-points): from 12 s (bands at 221 k-points) to 23 s (bands at 320 k-points) on 16 vCPUs (Intel Xeon), summing to 76 s.", "BoltzTraP2, band interpolation and Boltzmann transport, 3 runs (6 atoms, 4 bands): from 3 s (93 irreducible k-points) to 4 s (560 irreducible k-points) on 4 vCPUs (Intel Xeon), summing to 10 s.", "Together these used 23 vCPU-minutes."]}}